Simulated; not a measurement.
{"formula": "SrAg3F12", "space_group": "R-3c", "property": "orbital make-up of the electronic states", "method": {"name": "r²SCAN, with Löwdin's projections of the states", "program": "our DFT code", "known_error": "In our tests on 61 crystals, our DFT code and VASP agreed within 0.05 eV on a centre and 1 point on a share nine times in ten, but another choice of orbitals often changes a share by 10 to 60% of itself, and typically moves a centre by 0.1 eV, or by 0.3 for an early metal's d and 0.7 for a metal's p."}, "notes": ["Our DFT code projects the states on free atoms' orbitals, made orthogonal by Löwdin's method, and our own script averages over energy, so counts and shares are approximate.", "A shell's centre is the mean energy of the middle 80% of its filled states, over all its element's atoms, and its marks are the means around their 10% and 90% points. Its count includes its share of the bonds, so a formally empty shell has one too.", "What a shell has below the lowest energy that is counted, as in the 2s bands of N, O and F, is left out, so its count can be short.", "Energies are from the Fermi level, and states are counted down to −12 eV. A shell may have gaps between its marks, so its centre is a mean and needn't be a level. Weight in a distant band can pull a mark far out, and the centre too.", "Densities of states are of both spins, and are converged to about 5%, except beside narrow peaks and in dips. Those at the Fermi level are averaged over about 0.1 eV, so beside a steep edge they take in its tail.", "The rest of the states lies in shells that aren't named, such as most elements' outer s, or in no orbital, as between the atoms. Most metals' empty p shells aren't projected on, so their neighbours' counts and shares take in part of that weight.", "The empty d shell of Sr is projected on for the shares, and not for the counts.", "The d shell of Sr is wide enough to take in part of the neighbours' states, so its weight at the Fermi level can be too high.", "The remaining notes are on the crystal's structure and ground state.", "Without a U, r²SCAN can turn an insulating oxide or halide with moments into a metal.", "r²SCAN can give a metal moments that are too large, or that the real one lacks, and can choose the wrong order."], "caution": "The crystal's structure or ground state is in some doubt; see the notes after the results.", "values": {"filled_shells": {"Ag 4d": {"electrons_per_atom": 8.8, "centre_eV": -3.14, "lower_mark_eV": -5.3, "upper_mark_eV": -0.5}, "F 2p": {"electrons_per_atom": 5.5, "centre_eV": -1.98, "lower_mark_eV": -4.6, "upper_mark_eV": -0.4}}, "states_at_the_fermi_level_per_eV_per_atom": 0.57, "mean_states_per_eV_per_atom_in_ranges_from_the_fermi_level": {"−1.5 to 0 eV": 1.47, "−0.3 to 0 eV": 1.18, "0 to 0.3 eV": 0.22, "0 to 1.5 eV": 0.044}, "shares_at_the_fermi_level_percent": {"F 2p": 80, "Ag 4d": 19, "the rest": 1}, "states_at_the_fermi_level_per_eV_per_atom_of_its_element": {"Ag 4d": 0.57, "Sr 4d": 0.008, "F 2p": 0.61}}, "structure": {"cell": {"a": 10.175, "c": 14.577}, "sites": [["Ag", "18e", 0.3598, 0, 0.25], ["Sr", "6a", 0, 0, 0.25], ["F", "36f", 0.0379, 0.5179, 0.4181], ["F", "36f", 0.0807, 0.1794, 0.5906]], "relaxed_in": "r²SCAN", "starting_structure": "a calculated one from the Alexandria database"}, "ground_state": {"method": "r²SCAN", "program": "our DFT code", "energy_above_hull_meV_per_atom": 58, "magnetic_order": "ferromagnetic", "kind_of_order_is_decided_in_this_method": false}, "notes_on_the_results": {"notes": ["Within 1.5 eV of the Fermi level the density of states, per eV and atom and averaged over about 0.1 eV, is highest (2.14) at −0.35 eV. It stays above half of that from −1.83 to −0.12 eV, which reaches beyond those 1.5 eV. Within 1.5 eV of the Fermi level it is lowest (0.000) at +1.05 eV.", "The remaining notes are on the crystal's structure and ground state.", "The crystal's relaxation began in space group R3c with 32 atoms in the primitive cell, and ended within 0.03 Å of the higher symmetry of space group R-3c.", "The magnetic order is undecided, since a rougher run with opposed spins, which are slight within the atomic spheres, ended near or below parallel spins and wasn't followed up.", "The ground state's Fermi level lies less than 0.1 eV below a gap of about 2.0 eV, with 2 holes between them for every 32 atoms."]}, "run_times": {"this_property": ["Our DFT code, r²SCAN single point with density of states, 2 runs (32 atoms, 5×5×5 k-mesh, 9×9×9 k-mesh for the density of states, spin-polarised): 4.3 to 4.8 min each on 16 vCPUs (AMD EPYC).", "Of these, the runs added for the analysis of the shells (methods run: r²SCAN) used 77 vCPU-minutes.", "Of these, the runs added for the analysis of the Fermi level (methods run: r²SCAN) used 68 vCPU-minutes.", "A calculation may also rest on runs that weren't added for it."]}}